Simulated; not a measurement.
{"formula": "RbPbCoCl5", "space_group": "C2/c", "property": "Bader charges", "method": {"name": "r²SCAN+U+rVV10 (U = 2.3 eV on Co), with Bader's analysis of the density", "program": "our DFT code", "known_error": "In our tests on over 100 crystals, our DFT code's and VASP's mean charges of an element differed by 0.01 e in the median, and by about 0.3 e at most, in perchlorates, where our DFT code's match a calculation with all the electrons."}, "notes": ["A Bader charge is not an oxidation state: in a salt it's usually smaller, and in an alloy it also counts how the atoms share the space.", "Our own script averages the atoms' charges, and gives any maximum of the density on a bond between two like atoms of a non-metal or metalloid to those atoms.", "The values leave out spin–orbit coupling.", "The remaining notes are on the crystal's structure and ground state.", "In our tests on five chlorides and bromides, the gap in r²SCAN with a U was up to 1.5 eV too narrow.", "With spin–orbit coupling a gap in r²SCAN+U+rVV10 is usually too narrow, so it needn't be nearer the real one than the gap without.", "r²SCAN+U+rVV10 can choose the wrong magnetic order, or give one to a crystal that really has none."], "structure": {"cell": {"a": 9.009, "b": 12.363, "c": 9.739, "beta": 113.53}, "sites": [["Rb", "4e", 0, 0.3589, 0.25], ["Pb", "4a", 0, 0, 0], ["Co", "4e", 0, 0.6858, 0.25], ["Cl", "4e", 0, 0.1057, 0.25], ["Cl", "8f", 0.124, 0.211, 0.6333], ["Cl", "8f", 0.1703, 0.4216, 0.9403]], "relaxed_in": "r²SCAN+U+rVV10 (U = 2.3 eV on Co)", "starting_structure": "a calculated one from the Alexandria database"}, "values": {"mean_charges_e": {"Rb": 0.88, "Pb": 1.35, "Co": 1.24, "Cl": -0.69}, "mean_basin_volumes_Å3": {"Rb": 29.2, "Pb": 24.4, "Co": 13.2, "Cl": 35.2}}, "ground_state": {"method": "r²SCAN+U+rVV10", "program": "our DFT code", "energy_above_hull_meV_per_atom": 69, "magnetic_order": "antiferromagnetic"}, "notes_on_the_results": {"notes": ["The basins leave out 2% of the cell, where the density is under 0.001 electrons per bohr³."]}, "run_times": {"this_property": ["Our DFT code, r²SCAN+U+rVV10 single point with Bader charges (16 atoms, 84 k-points, spin-polarised): 84 s on 16 vCPUs (Intel Xeon)."]}}